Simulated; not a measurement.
{"formula": "MgCuAl2", "space_group": "Cmcm", "property": "vacancy", "of": {"defect": "Cu vacancy", "charge": 0}, "method": {"name": "r²SCAN supercell, relaxed in a fixed cell", "program": "dft", "known_error": "In 25 pure metals the vacancy's energy was 0.3 eV from the measured one on average and up to 1.1 eV off; no alloy or metallic compound was checked, and of magnetic compounds only two oxides, whose O vacancies were 0.3 and 0.9 eV too high."}, "notes": ["It is in a supercell of 64 atoms that repeats every 10.6 Å.", "In the compound the chemical potential of Cu is at most its element's, and wherever it is lower, the vacancy costs less by as much."], "values": {"formation_energy_with_its_atom_put_in_its_element_eV": 1.29, "the_same_with_no_atom_moved_eV": 1.34, "element_as": "fcc Cu (space group Fm-3m)", "change_of_net_moment_muB": 0.0}, "structure": {"cell": {"a": 3.989, "b": 9.224, "c": 7.052}, "sites": [["Mg", "4c", 0, 0.0653, 0.25], ["Cu", "4c", 0, 0.7807, 0.25], ["Al", "8f", 0, 0.3548, 0.0554]], "relaxed_in": "r²SCAN", "starting_structure": "a measured one from the Crystallography Open Database"}, "ground_state": {"method": "r²SCAN", "program": "dft", "energy_above_hull_meV_per_atom": 0, "magnetic_order": "none"}, "notes_on_the_results": {"notes": ["Relaxing moves the nearest atoms: 6 Al by 0.02 Å inwards; 3 Mg by between 0.09 Å inwards and 0.02 Å outwards.", "A learned potential (PET-OMat) gave DFT its first guess, and found no other low minimum by pushing the atoms around this vacancy."]}, "run_times": {"this_property": ["The learned potential PET-OMat, relaxations of a supercell with a vacancy (63 atoms, 1 defect position): 29 s on 16 vCPUs (Intel Xeon).", "r²SCAN relaxation in a fixed cell, 2 runs (16 k-points, 4 steps): 22 s (63 atoms) and 28 s (64 atoms) on 16 vCPUs (AMD EPYC).", "r²SCAN single point, 4 runs (63 atoms): from 18 s (16 k-points) to 79 s (128 k-points) on 16 vCPUs (AMD EPYC), summing to 3.1 min.", "r²SCAN single point, 2 runs (8 atoms): 6 s (128 k-points) and 22 s (1,024 k-points) on 4 vCPUs (AMD EPYC).", "Together these used 72 vCPU-minutes.", "Its runs, timed or not, include those on the perfect crystal, but not any shared ones behind its element's energy."]}}